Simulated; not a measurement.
{"formula": "HfTiO4", "space_group": "I4_1/a", "property": "point defect", "of": {"defect": "Hf on Ti's site"}, "method": {"name": "HSE06 supercell at one k-point, with the atoms held where r²SCAN left them after a search in PBEsol, and corrected for its size", "program": "VASP 6.6.1, with our DFT code for the band gap and the permittivities, and pydefect 0.10.1 for the correction"}, "notes": ["Charges from +2 to −2 were calculated, in a supercell of 96 atoms whose images lie 9.9 Å apart. There, at one mean-value k-point, away from Γ, VASP relaxed 16 defect structures with PBEsol, and then, with r²SCAN, the best at each charge that the defect held. A relaxation stops, often at its first step in the second functional, once it is predicted to gain under 4 meV more in the first or 8 meV in the second, and that gain is counted. One that runs out of steps may have up to 50 meV left. The size correction (after Kumagai and Oba) uses a static permittivity of 16 to 34 by axis.", "Where Hf has a partly filled d or f shell, its levels are less sure, since its structures and spins come from semilocal functionals, and a hybrid too can misplace such a shell.", "An electron that might trap itself beside it wasn't sought. This Hf has no valence electron left to give once the defect's charge is 0, so at +2 the further holes are on the host's atoms. Only the nearest neighbours are listed, so longer bonds may be left out.", "The remaining notes are on the crystal's structure and ground state.", "In a wide-gap oxide of Ti, V, Nb, Ta, Mo or W, the gap in r²SCAN is typically 0 to 15% below the measured edge of absorption, by our tests."], "caution": "Some of these results are doubtful; see the notes after them.", "structure": {"origin_choice": 2, "cell": {"a": 4.944, "c": 10.421}, "sites": [["Hf", "4a", 0, 0.25, 0.125], ["Ti", "4b", 0, 0.25, 0.625], ["O", "16f", 0.1862, 0.0172, 0.2885]], "relaxed_in": "r²SCAN", "starting_structure": "a calculated one from the Alexandria database"}, "values": {"host_band_gap_eV": 4.97, "stable_charges": [2, 0], "transition_levels": [{"charges": "+2/0", "above_valence_band_eV": 0.66, "below_conduction_band_eV": 4.3}]}, "ground_state": {"method": "r²SCAN", "program": "our DFT code", "energy_above_hull_meV_per_atom": 19, "magnetic_order": "none"}, "notes_on_the_results": {"notes": ["VASP then ran HSE06 on three of the defect's structures and on the perfect cell, with the atoms held. Those are the states that were stable in r²SCAN or might become so, with any other spin that lay lowest in PBEsol but that neither of the two could hold, and the hybrid hasn't tested any other charge. The valence-band top is the perfect cell's highest level, moved by r²SCAN's step from its k-point to the true top, and the gap of 5.0 eV is HSE06's by our DFT code. These values leave out spin–orbit coupling, which hardly changes the ground state's gap.", "As the Fermi level rises through the gap, the defect's charge goes from +2 to 0. (+2/0) lies 0.66 eV above the valence-band top and 4.30 eV below the conduction-band bottom. It takes more than one electron at once (negative U), and there the charge +1 lies 0.36 eV higher. No negative state was found to be stable in the gap.", "Counting from the valence-band top, the study from r²SCAN's energies, in the same gap, has (+2/0) at 0.53 eV.", "At a charge of 0, it has 4 O at 2.01 Å, where Ti had 4 O at 1.85 Å. At a charge of +2, it has 7 O at 1.98 to 2.35 Å, where Ti had 4 O at 1.85 Å, and lies 0.3 Å off the site, and one O atom has moved 1.1 Å off its site, and two O have formed a bond of 1.49 Å.", "At a charge of +2, HSE06 leaves a force of 1.2 eV/Å, net of any in the perfect cell, on an atom, so that state might gain up to some tenths of an eV by relaxing.", "In the study in r²SCAN, the last hole at a charge of +2 is bound hardly more deeply, if at all, than one that traps itself in the perfect crystal, which gains 0.51 eV with its self-interaction avoided. So it may belong or pass to the host, and that charge may not be stable. In such a compound of Ti, HSE06's gap may be too wide as well as too narrow, and the levels' depths err with it."], "on_the_method": {"known_error": "This sort of defect wasn't checked systematically, but donors' levels deeper than 0.1 eV were 0.3 eV from measured ones on average, and anion vacancies' 0.5 eV."}}, "run_times": {"this_property": ["Our DFT code, r²SCAN single point (12 atoms, 75 k-points): 7 s on 4 vCPUs (Intel Xeon).", "Our DFT code, HSE06 single point with band energies (12 atoms, 4×4×4 k-mesh, bands at 3 k-points): 39 s on 16 vCPUs (AMD EPYC).", "Our DFT code, r²SCAN single point with band energies (12 atoms, 147 k-points, bands at 4 k-points): 9 s on 4 vCPUs (AMD EPYC).", "Our DFT code, r²SCAN DFPT Γ-point phonons, permittivity and Born charges with their ground state (12 atoms, 75 k-points, further k-points of its own for the field's response): 19 s on 16 vCPUs (AMD EPYC).", "pydefect, finite-size charge corrections, 19 runs: 2 to 11 s each on 4 vCPUs, summing to 80 s.", "Its runs, timed or not, include those on the perfect crystal, and the semilocal search for the defect's structures."]}}